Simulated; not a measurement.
{"formula": "K3Ac2PuS6", "space_group": "C2/m", "property": "Bader charges", "method": {"name": "r²SCAN+rVV10, with Bader's analysis of the density", "program": "our DFT code", "known_error": "In our tests on over 100 crystals, our DFT code's and VASP's mean charges of an element differed by 0.01 e in the median, and by about 0.3 e at most, in perchlorates, where our DFT code's match a calculation with all the electrons."}, "notes": ["A Bader charge is not an oxidation state: in a salt it's usually smaller, and in an alloy it also counts how the atoms share the space.", "Our own script averages the atoms' charges, and gives any maximum of the density on a bond between two like atoms of a non-metal or metalloid to those atoms.", "The values leave out spin–orbit coupling.", "The remaining notes are on the crystal's structure and ground state.", "A partly filled 5f shell has several states in r²SCAN, and a calculation can end in one that is up to 0.1 eV per atom above the lowest, with another gap and another ranking of the magnetic orders.", "r²SCAN puts the filled 5f levels of plutonium too high and the empty ones too low, so the real gap may be much wider than r²SCAN's.", "With spin–orbit coupling a gap in r²SCAN+rVV10 is usually too narrow, so it needn't be nearer the real one than the gap without.", "r²SCAN+rVV10 can choose the wrong magnetic order, or give one to a crystal that really has none."], "caution": "The crystal's structure or ground state is in some doubt; see the notes after the results.", "structure": {"cell": {"a": 7.473, "b": 12.994, "c": 7.688, "beta": 109}, "sites": [["K", "2a", 0, 0, 0], ["K", "4g", 0, 0.3334, 0], ["Ac", "4h", 0, 0.1667, 0.5], ["Pu", "2d", 0, 0.5, 0.5], ["S", "4i", 0.2524, 0, 0.7133], ["S", "8j", 0.2307, 0.3402, 0.7145]], "relaxed_in": "r²SCAN+rVV10", "starting_structure": "a calculated one from the Alexandria database"}, "values": {"mean_charges_e": {"K": 0.81, "Ac": 2.05, "Pu": 1.85, "S": -1.4}, "mean_basin_volumes_Å3": {"K": 21.6, "Ac": 25.0, "Pu": 21.2, "S": 36.2}}, "ground_state": {"method": "r²SCAN+rVV10", "program": "our DFT code", "energy_above_hull_meV_per_atom": 9, "magnetic_order": "ferromagnetic", "kind_of_order_is_decided_in_this_method": false}, "notes_on_the_results": {"notes": ["The remaining notes are on the crystal's structure and ground state.", "The ground state's moments on plutonium are the spins alone, without the orbital moments that spin–orbit coupling brings. The real moments on plutonium, and their order, may be quite different, or they may vanish.", "The magnetic order is undecided, since the lowest states are too close to rank with confidence. The spins lie 7.5 Å or more apart and hardly couple, so they would be paramagnetic at all but the lowest temperatures."]}, "run_times": {"this_property": ["Our DFT code, r²SCAN+rVV10 single point with Bader charges (12 atoms, 120 k-points, spin-polarised): 80 s on 16 vCPUs (Intel Xeon)."]}}